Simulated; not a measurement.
{"formula": "BaHfS3", "space_group": "R-3c", "property": "band gap", "method": {"name": "HSE06, without phonons or spin–orbit coupling, but for the values that name the coupling", "program": "dft", "known_error": "In our tests on 150 semiconductors to which it gave 1 to 4 eV, HSE06 missed the measured gap by 0.3 eV on average, and was up to about 1 eV too narrow in ionic ones."}, "notes": ["The change that spin–orbit coupling makes to the gap is from HSE06 made self-consistent with it.", "In our tests on 16 gaps under 4 eV, HSE06 with the coupling was 0.2 eV narrower than measured on average, and it can be 1 eV narrower in an ionic crystal."], "caution": "The crystal's structure or ground state is in some doubt; see the notes after the results.", "structure": {"cell": {"a": 7.092, "c": 17.005}, "sites": [["Ba", "6a", 0, 0, 0.25], ["Hf", "6b", 0, 0, 0], ["S", "18e", 0.4467, 0, 0.25]], "relaxed_in": "r²SCAN", "starting_structure": "a calculated one from the Alexandria database"}, "values": {"band_gap_eV": 1.99, "gap_type": "direct", "valence_top_at": "Γ", "conduction_bottom_at": "Γ", "least_direct_gap_eV": 1.99, "band_gap_with_spin_orbit_eV": 1.9, "least_direct_gap_with_spin_orbit_eV": 1.9}, "ground_state": {"method": "r²SCAN", "program": "dft", "energy_above_hull_meV_per_atom": 7, "band_gap_eV": 1.51, "band_gap_with_spin_orbit_eV": 1.41, "magnetic_order": "none"}, "notes_on_the_results": {"notes": ["The remaining notes are on the crystal's structure and ground state.", "The crystal lies 7 meV per atom above another structure of this formula, one from the Materials Project in space group Pnma."]}, "run_times": {"this_property": ["HSE06 single point with band energies (10 atoms, 50 k-points, bands at 2 k-points): 21 s on 16 vCPUs (AMD EPYC).", "HSE06 single point (10 atoms, 16 k-points): 9 s on 16 vCPUs (AMD EPYC).", "HSE06+SOC single point (10 atoms, 16 k-points): 34 s on 16 vCPUs (AMD EPYC).", "Together these used 17 vCPU-minutes."]}}